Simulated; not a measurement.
{"formula": "Ti6FeRu", "space_group": "I4/mmm", "property": "magnetic ground state among collinear orders", "method": {"name": "r²SCAN", "program": "dft", "known_error": "On metals of V to Ni other than oxides and halides in our tests, it told rightly whether a magnet has a net moment or is an antiferromagnet in 82 of 96, made strong magnets' net moments 14% too large on average, and gave moments to 13 of 22 that have no magnetic order. Its competing phases and elements may have used any of our builds. Put on one zero, their energies agreed within 0.13 meV per atom in nine of ten, but about one magnetic run in fifty ended in another state."}, "notes": ["The moments are spins alone, and a site's is that within a sphere whose radius is about 0.4 of its atom's shortest bond.", "A label such as Ti1 counts that element's sites, in the structure's order.", "r²SCAN puts the magnetic metals Cr, Fe and Co too low in energy beside many of their compounds, so one that has been made can seem unstable, most of all where that element is among its competing phases.", "Plain r²SCAN's moments in the antiferromagnetic metals that we tested were about right where the measured ones are large, but 1 to 2 μB too high where those are about 2 μB or less. Plain r²SCAN also gives moments, small or large, to many metals that have no magnetic order."], "caution": "Some of these results are doubtful; see the notes after them.", "values": {"magnetic_order": "antiferromagnetic", "kind_of_order_is_decided_in_this_method": true, "net_moment_μB_per_formula_unit": 0.0, "site_moments_μB": {"Ti1": [0.04, -0.04], "Ti2": [0.23, -0.23, 0.0], "Fe": [1.08, -1.08]}, "list_of_orders": [{"order": "the ground state's order (spins opposed in half of the Fe–Fe pairs at 4.28 Å)", "energy_meV_per_magnetic_atom": -28}, {"order": "spins opposed in half of the Ti1–Ti1 pairs at 3.03 Å and all of the Fe–Fe pairs at 4.28 Å (0.3 μB on Ti)", "energy_meV_per_magnetic_atom": -16.5}, {"order": "spins opposed in all of the Ti1–Ti1 pairs at 3.03 Å and none of the Fe–Fe pairs at 4.28 Å (0.3 μB on Ti and 0.9 μB on Fe)", "energy_meV_per_magnetic_atom": -9.2}, {"order": "parallel spins on Fe", "energy_meV_per_magnetic_atom": 0}]}, "structure": {"cell": {"a": 4.279, "c": 13.492}, "sites": [["Ti", "4e", 0, 0, 0.2482], ["Ti", "8g", 0, 0.5, 0.1106], ["Fe", "2a", 0, 0, 0], ["Ru", "2b", 0, 0, 0.5]], "relaxed_in": "r²SCAN", "starting_structure": "a calculated one from the Alexandria database"}, "ground_state": {"method": "r²SCAN", "program": "dft", "energy_above_hull_meV_per_atom": 63}, "notes_on_the_results": {"notes": ["By their coarse meshes of k-points, the list's energies can be several meV off.", "Spins are opposed in half of the Fe–Fe pairs at 4.28 Å and in all at 6.05 Å. The spins form alternating (101) layers, 4.1 Å apart.", "This is the lowest state found from nine collinear starts. The list's distances and energies, per Fe, are from rougher runs with fewer k-points, on the structure relaxed from parallel spins. With the two compared states relaxed and with the full k-points, this state lies 31 meV per Fe below the state whose large Fe spins are parallel. The list leaves out the state without moments, which lies at +8.6."]}}